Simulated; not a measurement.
{"formula": "Be3Mn4Si3O12S", "space_group": "P-43n", "property": "electric field gradients and quadrupole couplings", "method": {"name": "r²SCAN+U (U = 1.7 eV on Mn)", "program": "dft", "known_error": "In our tests on 74 crystals, none a known magnet or with a U, 83 quadrupole couplings lay typically 10% from the measured ones, but small ones can be far off, and in four salts with nearly degenerate d orbitals Fe's Mössbauer splittings were mostly 1.6 to 3 times too large."}, "notes": ["The gradients are for atoms at rest. Vzz is the tensor's principal value of largest size. A coupling is the size of eQVzz/h, for the isotope's tabulated quadrupole moment Q (Stone, IAEA, INDC(NDS)-0833, 2021).", "The gradients are those of the magnetic state, whose order, uneven filling of the orbitals or slight distortion can give a site a gradient or an asymmetry that the structure's symmetry forbids. Where it makes a site's atoms differ, the largest is given. An NQR line leaves out the hyperfine field of that order, which would split it.", "The remaining notes are on the crystal's structure and ground state.", "In our tests on oxides, the gap in r²SCAN with a U missed measured ones by 0.5 eV on average, and was about as often too wide as too narrow.", "r²SCAN+U can choose the wrong magnetic order, or give one to a crystal that really has none."], "caution": "Some of these results are doubtful; see the notes after them.", "values": {"sites": {"Be": {"Vzz_1e21_V_per_m2": -0.008, "asymmetry": 0.07, "isotope": "9Be", "quadrupole_coupling_size_MHz": 0.011, "highest_NQR_line_MHz": 0.005}, "Mn": {"Vzz_1e21_V_per_m2": -1.33, "asymmetry": 0.0, "Vzz_axis": "along ⟨111⟩", "isotope": "55Mn", "quadrupole_coupling_size_MHz": 10.6, "highest_NQR_line_MHz": 3.18}, "Si": {"Vzz_1e21_V_per_m2": 0.35, "asymmetry": 0.0}, "O": {"Vzz_1e21_V_per_m2": -4.75, "asymmetry": 0.94, "isotope": "17O", "quadrupole_coupling_size_MHz": 2.94, "highest_NQR_line_MHz": 0.785}, "S": {"Vzz_1e21_V_per_m2": 0.097, "asymmetry": 0.02, "isotope": "33S", "quadrupole_coupling_size_MHz": 0.162, "highest_NQR_line_MHz": 0.081}}}, "structure": {"cell": {"a": 8.296}, "sites": [["Be", "6c", 0.25, 0.5, 0], ["Mn", "8e", 0.171, 0.171, 0.171], ["Si", "6d", 0.25, 0, 0.5], ["O", "24i", 0.0828, 0.3589, 0.6414], ["S", "2a", 0, 0, 0]], "relaxed_in": "r²SCAN+U (U = 1.7 eV on Mn)", "starting_structure": "a calculated one from the Materials Project"}, "ground_state": {"method": "r²SCAN+U", "program": "dft", "energy_above_hull_meV_per_atom": 0, "magnetic_order": "antiferromagnetic"}, "notes_on_the_results": {"notes": ["Among the atoms of Mn, Vzz lies along 4 different directions.", "By Löwdin's projections, Mn's d orbitals hold 5.22 electrons, and dxy + dx²−y² − (dxz + dyz)/2 − dz² is −0.03, with z along the axis of Vzz. These counts move charge from anions to cations, so they compare only between sites with like neighbours, and to about 0.03 electron. A positive imbalance makes Vzz more positive, but uneven p orbitals, which aren't counted, often outweigh it.", "Where the asymmetry is near 1, Vzz's sign and axis say little."]}, "run_times": {"this_property": ["r²SCAN+U single point with electric field gradients (46 atoms, 5×5×5 k-mesh, spin-polarised): 2.1 min on 16 vCPUs (AMD EPYC).", "r²SCAN+U single point (46 atoms, 5×5×5 k-mesh, spin-polarised): 2.4 min on 16 vCPUs (AMD EPYC).", "Together these used 73 vCPU-minutes."]}}